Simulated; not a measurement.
{"formula": "SrNiIn3", "space_group": "Pnma", "property": "Bader charges", "method": {"name": "r²SCAN, with Bader's analysis of the density", "program": "our DFT code", "known_error": "In our tests on over 100 crystals, our DFT code's and VASP's mean charges of an element differed by 0.01 e in the median, and by about 0.3 e at most, in perchlorates, where our DFT code's match a calculation with all the electrons."}, "notes": ["Sites are numbered by element in the order of the structure's list, and are given only where an element's atoms differ by 0.05 e or more.", "A Bader charge is not an oxidation state: in a salt it's usually smaller, and in an alloy it also counts how the atoms share the space.", "Our own script averages the atoms' charges, and gives any maximum of the density on a bond between two like atoms of a non-metal or metalloid to those atoms.", "Electrons between the atoms, as in an electride, count as an atom's unless the density has a maximum there."], "structure": {"cell": {"a": 8.958, "b": 4.458, "c": 11.795}, "sites": [["Sr", "4c", 0.1878, 0.25, 0.0015], ["Ni", "4c", 0.1036, 0.25, 0.3553], ["In", "4c", 0.0561, 0.25, 0.5809], ["In", "4c", 0.3663, 0.25, 0.716], ["In", "4c", 0.3782, 0.25, 0.2829]], "relaxed_in": "r²SCAN", "starting_structure": "a calculated one from the Alexandria database"}, "values": {"mean_charges_e": {"Sr": 1.31, "Ni": -0.63, "In": -0.23}, "charges_of_unlike_sites_e": {"In1": -0.1, "In2": -0.37, "In3": -0.21}, "mean_basin_volumes_Å3": {"Sr": 20.5, "Ni": 17.5, "In": 26.6}}, "ground_state": {"method": "r²SCAN", "program": "our DFT code", "energy_above_hull_meV_per_atom": 66, "magnetic_order": "none"}, "run_times": {"this_property": ["Our DFT code, r²SCAN single point with Bader charges (20 atoms, 192 k-points): 55 s on 16 vCPUs (Intel Xeon)."]}}